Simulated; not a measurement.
{"formula": "Cs2SnBrCl3", "space_group": "I4mm", "property": "band gap", "method": {"name": "HSE06, without phonons or spin–orbit coupling, but for the values that name the coupling", "program": "dft", "known_error": "In our tests on 31 oxides and halides of Zn, Cd, Ga, In, Ge, Sn or Sb, HSE06's gap was nearly always narrower than the measured one, by 0.55 eV on average."}, "notes": ["The change that spin–orbit coupling makes to the gap is from HSE06 made self-consistent with it.", "If this is a halide perovskite, its gap with the coupling is far too narrow: in our tests by 0.5 eV with germanium, and in static cubic cells by 1.1 to 2.1 with tin and 1.5 with lead.", "Coordinates of k are in the reciprocal axes of the conventional cell."], "structure": {"cell": {"a": 5.498, "c": 17.568}, "sites": [["Cs", "2a", 0, 0, 0], ["Cs", "2a", 0, 0, 0.2764], ["Sn", "2a", 0, 0, 0.6309], ["Br", "2a", 0, 0, 0.8017], ["Cl", "2a", 0, 0, 0.4738], ["Cl", "4b", 0, 0.5, 0.1336]], "relaxed_in": "r²SCAN+rVV10", "starting_structure": "a calculated one from the Open Quantum Materials Database"}, "values": {"band_gap_eV": 1.98, "gap_type": "direct", "valence_top_at": "zone-boundary point k = (0.5, 0.5, 0)", "conduction_bottom_at": "zone-boundary point k = (0.5, 0.5, 0)", "least_direct_gap_eV": 1.98, "band_gap_with_spin_orbit_eV": 1.8, "least_direct_gap_with_spin_orbit_eV": 1.8}, "ground_state": {"method": "r²SCAN+rVV10", "program": "dft", "energy_above_hull_meV_per_atom": 24, "band_gap_eV": 1.59, "band_gap_with_spin_orbit_eV": 1.42, "magnetic_order": "none"}, "run_times": {"this_property": ["HSE06 single point with band energies, 2 runs (7 atoms): 15 s (3×3×3 k-mesh, bands at 1 k-point) and 19 s (75 k-points, bands at 2 k-points) on 16 vCPUs (Intel Xeon).", "HSE06+SOC single point with band energies (7 atoms, 3×3×3 k-mesh, bands at 1 k-point): 99 s on 16 vCPUs (Intel Xeon).", "Together these used 35 vCPU-minutes."]}}